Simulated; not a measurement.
{"formula": "Ti4Mo2Al3", "space_group": "C2/m", "property": "orbital make-up of the electronic states", "method": {"name": "r²SCAN, with Löwdin's projections of the states", "program": "our DFT code", "known_error": "In our tests on 61 crystals, our DFT code and VASP agreed within 0.05 eV on a centre and 1 point on a share nine times in ten, but another choice of orbitals often changes a share by 10 to 60% of itself, and typically moves a centre by 0.1 eV, or by 0.3 for an early metal's d and 0.7 for a metal's p."}, "notes": ["Our DFT code projects the states on free atoms' orbitals, made orthogonal by Löwdin's method, and our own script averages over energy, so counts and shares are approximate.", "A shell's centre is the mean energy of the middle 80% of its filled states, over all its element's atoms, and its marks are the means around their 10% and 90% points. Its count includes its share of the bonds, so a formally empty shell has one too.", "Energies are from the Fermi level, and states are counted down to −17 eV. A shell may have gaps between its marks, so its centre is a mean and needn't be a level. Weight in a distant band can pull a mark far out, and the centre too.", "Densities of states are of both spins, and are converged to about 5%, except beside narrow peaks and in dips. Those at the Fermi level are averaged over about 0.1 eV, so beside a steep edge they take in its tail.", "The rest of the states lies in shells that aren't named, such as most elements' outer s, or in no orbital, as between the atoms. Most metals' empty p shells aren't projected on, so their neighbours' counts and shares take in part of that weight."], "values": {"filled_shells": {"Ti 3d": {"electrons_per_atom": 2.9, "centre_eV": -1.47, "lower_mark_eV": -3.6, "upper_mark_eV": -0.3}, "Mo 4d": {"electrons_per_atom": 5.6, "centre_eV": -1.91, "lower_mark_eV": -3.9, "upper_mark_eV": -0.7}, "Al 3p": {"electrons_per_atom": 2.3, "centre_eV": -2.84, "lower_mark_eV": -5.9, "upper_mark_eV": -0.7}}, "states_at_the_fermi_level_per_eV_per_atom": 0.82, "mean_states_per_eV_per_atom_in_ranges_from_the_fermi_level": {"−1.5 to 0 eV": 0.99, "−0.3 to 0 eV": 0.78, "0 to 0.3 eV": 0.85, "0 to 1.5 eV": 0.67}, "shares_at_the_fermi_level_percent": {"Ti 3d": 61, "Mo 4d": 16, "Al 3p": 12, "the rest": 11}, "states_at_the_fermi_level_per_eV_per_atom_of_its_element": {"Ti 3d": 1.13, "Mo 4d": 0.59, "Al 3p": 0.29}}, "structure": {"cell": {"a": 9.738, "b": 3.35, "c": 9.139, "beta": 105.4}, "sites": [["Ti", "4i", 0.018, 0, 0.3274], ["Ti", "4i", 0.321, 0, 0.1224], ["Mo", "4i", 0.3292, 0, 0.7716], ["Al", "2a", 0, 0, 0], ["Al", "4i", 0.3337, 0, 0.4404]], "relaxed_in": "r²SCAN", "starting_structure": "a calculated one from the Alexandria database"}, "ground_state": {"method": "r²SCAN", "program": "our DFT code", "energy_above_hull_meV_per_atom": 117, "magnetic_order": "none"}, "notes_on_the_results": {"notes": ["Within 1.5 eV of the Fermi level the density of states, per eV and atom and averaged over about 0.1 eV, is highest (1.44) at −1.45 eV. It stays above half of that from −2.08 to +0.38 eV, which reaches beyond those 1.5 eV. Within 1.5 eV of the Fermi level it is lowest (0.51) at +0.55 eV."]}, "run_times": {"this_property": ["Our DFT code, r²SCAN single point with density of states (9 atoms, 484 k-points, 3,528-point k-mesh for the density of states): 68 s on 16 vCPUs (Intel Xeon)."]}}